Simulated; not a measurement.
{"formula": "Li6USe6", "space_group": "R-3m", "property": "band gap", "method": {"name": "HSE06, without phonons or spin–orbit coupling, but for the values that name the coupling", "program": "dft", "known_error": "In our three tests on gaps that end in an empty f level, HSE06 without spin–orbit coupling lay 0 to 1.1 eV above the measured optical gap."}, "notes": ["The change that spin–orbit coupling makes to the gap is from HSE06 made self-consistent with it.", "Coordinates of k are in the reciprocal axes of the conventional cell."], "structure": {"cell": {"a": 10.727, "c": 9.736}, "sites": [["Li", "18f", 0.3402, 0, 0], ["U", "3a", 0, 0, 0], ["Se", "18h", 0.1196, 0.8804, 0.1562]], "relaxed_in": "r²SCAN+rVV10", "starting_structure": "a calculated one, made by putting other elements into a structure from the Materials Project or the Crystallography Open Database and relaxing it with the learned potential PET-OMat"}, "values": {"band_gap_eV": 1.64, "gap_type": "indirect", "valence_top_at": "Γ", "conduction_bottom_at": "zone-boundary point k = (0.5, 0, 0.5)", "least_direct_gap_eV": 1.67, "least_direct_gap_at": "Γ", "band_gap_with_spin_orbit_eV": 1.35, "least_direct_gap_with_spin_orbit_eV": 1.46}, "ground_state": {"method": "r²SCAN+rVV10", "program": "dft", "energy_above_hull_meV_per_atom": 93, "band_gap_eV": 0.57, "band_gap_with_spin_orbit_eV": 0.42, "magnetic_order": "none"}, "notes_on_the_results": {"notes": ["The coupling changes the ground state's gap by at most a third, and on average narrows its direct gaps by under a third of the least one, so the bands are taken not to be inverted by it."]}, "run_times": {"this_property": ["HSE06 single point with band energies, 3 runs (13 atoms): from 55 s (3×3×3 k-mesh, bands at 3 k-points) to 2.0 min (54 k-points, bands at 2 k-points) on 16 vCPUs (Intel Xeon), summing to 4.5 min.", "HSE06+SOC single point with band energies (13 atoms, 28 k-points, bands at 1 k-point): 4.1 min on 32 vCPUs (Intel Xeon).", "Together these used 3.4 vCPU-hours."]}}